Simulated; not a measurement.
{"formula": "PdGeSeS2", "space_group": "C2/m", "property": "point defect", "of": {"defect": "Se on S's site", "site": ["S", "4i", 0.1294, 0, 0.9646]}, "method": {"name": "r²SCAN+rVV10 supercell at one k-point, searched from several starting structures in PBEsol, corrected for its size, and set against HSE06's band edges", "program": "VASP 6.6.1, with our DFT code for the band edges and the permittivity, and pydefect 0.10.1 for the correction"}, "notes": ["Charges from +2 to −2 were calculated, in a supercell of 50 atoms whose images lie 10.1 Å apart. There, at one mean-value k-point, away from Γ, VASP relaxed 15 defect structures with PBEsol, and then, with r²SCAN+rVV10, the best at each charge that the defect held. A relaxation stops, often at its first step in the second functional, once it is predicted to gain under 4 meV more in the first or 8 meV in the second, and that gain is counted. One that runs out of steps may have up to 50 meV left. The size correction (after Kumagai and Oba) uses a static permittivity of 6.4 to 11.7 by axis. Of two sites it is on the one that is lowest at a charge of 0, by 0.07 eV in PBEsol. Its other charges were started only there, and on another site its levels may differ.", "An electron that might trap itself beside it wasn't sought. Only the nearest neighbours are listed, so longer bonds may be left out.", "The remaining notes are on the crystal's structure and ground state.", "The gap in r²SCAN+rVV10 is typically 20 to 30% too narrow, by our tests."], "values": {"host_band_gap_eV": 2.04, "stable_charges": [0], "transition_levels": [], "formation_energy_with_fermi_level_at_valence_band_top_eV": {"0": -0.07}, "formation_energy_with_fermi_level_in_mid_gap_eV": -0.07, "growth_for_these_energies": {"favours_the_defect": "most", "chemical_potentials_from_elements_at_0_K_eV": {"Se": -0.16, "S": -0.3}, "in_equilibrium_with": ["solid PdGeS₃ from the Materials Project", "solid PdGeSe₃ from Alexandria"]}}, "structure": {"cell": {"a": 14.324, "b": 3.502, "c": 9.364, "beta": 107.33}, "sites": [["Pd", "4i", 0.1174, 0, 0.4823], ["Ge", "4i", 0.4152, 0, 0.1904], ["Se", "4i", 0.4118, 0, 0.7071], ["S", "4i", 0.1294, 0, 0.9646], ["S", "4i", 0.3251, 0, 0.3476]], "relaxed_in": "r²SCAN+rVV10", "starting_structure": "a calculated one from the Open Quantum Materials Database"}, "ground_state": {"method": "r²SCAN+rVV10", "program": "our DFT code", "energy_above_hull_meV_per_atom": 2, "magnetic_order": "none"}, "notes_on_the_results": {"notes": ["Aligned by the mean electrostatic potential, HSE06's valence-band top lies 0.46 eV below r²SCAN+rVV10's, and its conduction-band bottom 0.34 eV above r²SCAN+rVV10's, whose gap is 1.24 eV with the supercell's settings. Unless it is said below, a deep level stays put while those edges move, so its depth changes by that edge's shift.", "The defect is neutral at every Fermi level, with no level in the gap.", "At a charge of 0, it has 2 Ge at 2.37 Å, where S had 2 Ge at 2.24 Å.", "These energies put the crystal 2 meV per atom above its competing phases of other formulas, which is within the functional's error, so it is taken as level with them, which narrows the chemical potentials' range or fixes them.", "When neutral it costs about nothing, so it mixes freely with the host."], "on_the_method": {"known_error": "This sort of defect wasn't checked systematically, but donors' levels deeper than 0.1 eV were 0.4 eV from measured ones on average, and anion vacancies' 0.6 eV; formation energies were 0.5 eV off for Schottky and Frenkel pairs, nearly all in halides, and a like calculation of neutral oxygen vacancies was 0.8 eV off."}}, "run_times": {"this_property": ["Our DFT code, r²SCAN single point, 2 runs (10 atoms): 11 s (60 k-points) and 23 s (225 k-points) on 4 vCPUs (AMD EPYC).", "Our DFT code, r²SCAN single point with band energies (10 atoms, 60 k-points, bands at 104 k-points): 9 s on 16 vCPUs (AMD EPYC).", "Our DFT code, r²SCAN single point with band energies, 2 runs (10 atoms, 60 k-points): 13 s (bands at 26 k-points) and 16 s (bands at 32 k-points) on 4 vCPUs (AMD EPYC).", "Our DFT code, HSE06 single point with band energies (10 atoms, 60 k-points, bands at 5 k-points): 2.2 min on 16 vCPUs (Intel Xeon).", "Our DFT code, r²SCAN single point with band energies (10 atoms, 96 k-points, bands at 4 k-points): 10 s on 4 vCPUs (Intel Xeon).", "Our DFT code, r²SCAN DFPT Γ-point phonons, permittivity and Born charges with their ground state (10 atoms, 60 k-points, further k-points of its own for the field's response): 56 s on 16 vCPUs (Intel Xeon).", "pydefect, finite-size charge corrections, 11 runs: 2 s each on 4 vCPUs (Intel Xeon), summing to 22 s.", "Its runs, timed or not, include those on the perfect crystal, and any on an element, but not those behind its hull of competing phases."]}}